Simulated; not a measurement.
{"formula": "Rb2PaI2Cl4", "space_group": "I4/mmm", "property": "effective masses", "method": {"name": "r²SCAN+rVV10 without spin–orbit coupling or phonons, as the bare bands' conductivity masses, averaged over each edge's carriers at 300 K", "program": "The DFT code and BoltzTraP2 26.3.1"}, "notes": ["A carrier's mass is the harmonic mean over directions.", "The distance to the next band is the least at one k-point, among the states within 0.1 eV of the edge.", "The moments are held in their order, which a real crystal may have lost at 300 K. Another order, even of nearly the same energy, can halve or double a heavy mass.", "Values are capped at 50 mₑ. A heavier mass is only rough, and the interpolation's noise can make it far too light.", "In reality an actinide's 5f bands are much changed by spin–orbit coupling and by correlation, which are left out, so the figures for any edge that is made of them are only a rough guide.", "The remaining notes are on the crystal's structure and ground state.", "Few compounds of Pa have been made, so a missing competing phase is likelier than usual.", "A partly filled 5f shell has several states in r²SCAN, and a calculation can end in one that is up to 0.1 eV per atom above the lowest, with another gap and another ranking of the magnetic orders.", "r²SCAN puts the filled 5f levels of protactinium too high and the empty ones too low, so the real gap may be much wider than r²SCAN's, as it was by 1.5 to 2 eV in our tests of three dioxides.", "With spin–orbit coupling a gap in r²SCAN+rVV10 is usually too narrow, so it needn't be nearer the real one than the gap without.", "r²SCAN+rVV10 can choose the wrong magnetic order, or give one to a crystal that really has none."], "caution": "Some of these results are doubtful; see the notes after them.", "values": {"electron_mass_mₑ": "over 50", "electron_masses_by_direction_mₑ": {"in the ab plane": "over 50", "along c": 41}, "electron_density_of_states_mass_mₑ": 17, "effective_density_of_conduction_states_at_300_K_per_cm3": 1.8e+21, "distance_to_the_next_conduction_band_of_its_spin_eV": 0.09, "hole_mass_mₑ": "over 50", "hole_masses_by_direction_mₑ": {"in the ab plane": "over 50", "along c": "over 50"}, "hole_density_of_states_mass_mₑ": 23, "effective_density_of_valence_states_at_300_K_per_cm3": 2.7e+21, "distance_to_the_next_valence_band_of_its_spin_eV": 2.27}, "structure": {"cell": {"a": 7.578, "c": 11.341}, "sites": [["Rb", "4d", 0, 0.5, 0.25], ["Pa", "2a", 0, 0, 0], ["I", "4e", 0, 0, 0.269], ["Cl", "8h", 0.2444, 0.2444, 0]], "relaxed_in": "r²SCAN+rVV10", "starting_structure": "a calculated one from the Alexandria database"}, "ground_state": {"method": "r²SCAN+rVV10", "program": "dft", "energy_above_hull_meV_per_atom": 24, "magnetic_order": "antiferromagnetic", "kind_of_order_is_decided_in_this_method": false}, "notes_on_the_results": {"notes": ["Electrons: 210 mₑ in the ab plane and 41.3 along c, with a harmonic mean of 88. Their density-of-states mass, with all bands and valleys, is 17.4 mₑ. At the edge's own wavevector, the next band of its spin lies 0.18 eV higher. Among the states within 0.1 eV of the edge, that vertical distance falls to about 0.09 eV.", "Holes: 1900 mₑ in the ab plane and over 100000 along c, with a harmonic mean of 2900. Their density-of-states mass, with all bands and valleys, is 22.5 mₑ. At the edge's own wavevector, the next band of its spin lies 2.59 eV lower. Among the states within 0.1 eV of the edge, that vertical distance falls to about 2.27 eV.", "The gap of these bands, 1.25 eV, is well under HSE06's, 3.35, so their edges may be other states than the real ones, or have other shapes.", "The magnetic cell is twice as large as the crystal's primitive cell. That folds the bands, so the next band can be the same one, brought from another wavevector.", "The remaining notes are on the crystal's structure and ground state.", "The ground state's moments on protactinium are the spins alone, without the orbital moments that spin–orbit coupling brings. The real moments on protactinium, and their order, may be quite different, or they may vanish.", "The magnetic order is undecided, since the lowest states are too close to rank with confidence. The spins lie 7.6 Å or more apart and hardly couple, so they would be paramagnetic at all but the lowest temperatures.", "The gap depends on the order: in r²SCAN+rVV10 and on the same k-points, another state, with a net moment of 1.0 μB per formula unit, has a gap that is 0.06 eV narrower."], "on_the_method": {"known_error": "We have no test on magnets or on bands as narrow as its electrons' and holes', whose masses depend strongly on the functional, and whose real carriers often hop as small polarons."}}, "run_times": {"this_property": ["r²SCAN+rVV10 single point with band energies, 5 runs (18 atoms, 64 k-points, spin-polarised): from 9 s (bands at 1 k-point) to 2.9 min (bands at 320 k-points) on 16 vCPUs, summing to 6.6 min.", "BoltzTraP2, band interpolation and Boltzmann transport (18 atoms, 16 bands, 18 irreducible k-points): 4 s on 4 vCPUs (Intel Xeon).", "Together these used 1.8 vCPU-hours."]}}